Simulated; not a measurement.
{"material": "amorphous Si₂₅Te₇₅", "nominal_atomic_percent": {"Si": 25.0, "Te": 75.0}, "how_its_cells_were_made": "A learned potential (a NEP) cooled 6 melts of about 100 atoms (starting temperature 1200 K) at 0.7 K/ps, under 0.3 GPa, and another, PET-MAD, annealed them. VASP, in r²SCAN+rVV10 without spin, then relaxed each glass's atoms and volume at 0 K. The melts were cooled under a load, which was chosen to bring six trial glasses near their measured densities. So fast a quench leaves more disorder than a real glass has, and the composition may really crystallise or unmix.", "cell": "Number 5 of 6. One cell's values scatter about the glass's.", "atoms_in_the_cell": {"Si": 25, "Te": 75}, "structure": {"method": "A learned potential's quench, last relaxed in r²SCAN+rVV10 by our DFT code.", "cubic_cell_side_angstrom": 15.326, "positions_angstrom": {"Si": [[7.33, 8.8, 12.7], [14.91, 12.03, 11.29], [2.32, 11.56, 1.95], [7.29, 3.1, 12.57], [2.13, 2.7, 2.01], [7.61, 6.68, 13.57], [11.18, 14.21, 14.58], [14.2, 11.95, 7.66], [3.67, 8.76, 0.13], [4.87, 10.98, 7.29], [10.02, 15.05, 2.61], [8.3, 12.28, 13.33], [12.62, 8.64, 7.22], [13.98, 5.39, 9.61], [3.05, 14.7, 1.13], [13.95, 3.54, 1.64], [12.13, 12.07, 8.72], [5.04, 7.29, 7.79], [4.53, 10.21, 13.76], [5.86, 5.83, 14.86], [2.0, 5.47, 9.3], [8.53, 0.53, 6.14], [14.97, 3.48, 8.61], [9.24, 0.29, 14.51], [5.59, 14.56, 8.2]], "Te": [[1.83, 2.75, 14.81], [12.78, 8.26, 1.27], [12.71, 10.92, 10.94], [2.66, 10.46, 4.2], [1.17, 6.19, 7.03], [9.5, 9.4, 11.59], [7.22, 8.13, 8.71], [1.92, 14.55, 6.2], [5.14, 9.16, 11.52], [7.1, 14.32, 14.19], [6.0, 3.32, 14.73], [12.39, 3.13, 15.04], [0.88, 13.6, 1.89], [4.54, 12.63, 1.27], [3.96, 0.89, 7.2], [12.14, 4.42, 3.13], [4.49, 5.57, 9.53], [5.56, 1.92, 11.17], [6.81, 1.8, 4.83], [8.32, 13.21, 2.56], [14.94, 9.54, 7.56], [1.35, 9.58, 0.69], [5.73, 6.46, 5.47], [7.05, 9.91, 6.6], [14.9, 13.51, 13.36], [2.95, 12.13, 13.25], [12.44, 10.97, 1.83], [4.85, 8.62, 2.39], [0.2, 5.29, 0.71], [6.98, 10.43, 14.69], [12.27, 14.53, 1.53], [8.25, 11.92, 10.9], [15.23, 1.71, 2.8], [10.77, 0.0, 5.04], [3.91, 1.1, 2.78], [3.34, 0.39, 14.21], [8.81, 2.08, 8.18], [9.87, 4.25, 6.51], [12.01, 6.8, 8.89], [8.02, 5.3, 11.51], [1.37, 10.28, 11.81], [8.57, 3.74, 4.09], [11.04, 14.22, 8.66], [7.26, 0.08, 9.99], [14.2, 4.41, 13.31], [4.26, 4.19, 5.11], [4.64, 12.25, 5.08], [13.37, 1.6, 8.99], [9.54, 1.93, 12.6], [0.41, 6.7, 10.93], [7.44, 13.63, 6.73], [12.67, 14.96, 12.67], [13.24, 8.48, 13.89], [12.49, 7.76, 4.86], [9.79, 11.93, 4.58], [9.72, 7.56, 4.87], [10.56, 11.76, 14.36], [3.28, 9.12, 7.9], [2.42, 4.99, 3.05], [8.98, 9.59, 3.2], [3.46, 6.46, 14.41], [10.73, 10.29, 7.55], [0.35, 13.29, 9.24], [0.48, 3.47, 6.2], [14.78, 0.64, 6.51], [9.44, 6.94, 15.29], [6.72, 6.56, 1.8], [4.56, 12.52, 9.25], [12.68, 3.72, 5.8], [9.06, 1.66, 1.29], [14.58, 10.73, 3.64], [12.51, 3.81, 11.05], [11.1, 6.93, 12.96], [1.68, 3.07, 9.99], [14.28, 12.98, 5.28]]}}, "density": {"method": "The volume that VASP's r²SCAN+rVV10 gave after the learned potential's quench.", "known_error": "It was about 4% under the measured density in 32 chalcogenide glasses and films.", "g_per_cm3": 4.74}, "thermal_conductivity": {"method": "Calculated by the harmonic theory of Allen and Feldman, in r²SCAN+rVV10 without spin, by our plane-wave PAW DFT code. That relaxed the cell's atoms again at its volume, to 0.003 eV/Å, and found its force constants by perturbation theory, at 300 eV and Γ. They were interpolated to 4×4×4 wavevectors, with the long-ranged forces of the Born charges. A mode's diffusivity sums its couplings to the others by the heat flux, and we gave that sum's delta function a Gaussian's standard deviation of 0.31 meV, which is four spacings of the lower half of the modes. The modes have Bose–Einstein statistics, and the structure is frozen at every temperature. Anharmonicity, the long free paths of sound waves, any electrons' heat and a film's interfaces are left out.", "known_error": "It usually reads low, and it failed its check on changes. For about 35 chalcogenide glasses and films at room temperature, it gave a median of about 0.75 of the measured value, and 0.6 to 1.15 for eight in ten. Most bulk selenides read about 0.7, as did Ge₂Sb₂Te₅, the best-measured film, while one laboratory's films and two Te-rich glasses mostly read high. It followed the changes among bulk Ge–Ga–Se glasses, but among like tellurides it did worse than assuming none. Other temperatures are unchecked, and many such glasses soften or crystallise below 600 K.", "at_300_k_w_per_m_k": 0.11, "along_x_y_and_z_at_300_k_w_per_m_k": [0.0977, 0.125, 0.108], "by_temperature_w_per_m_k": {"100 K": 0.101, "150 K": 0.106, "200 K": 0.108, "250 K": 0.109, "300 K": 0.11, "400 K": 0.111, "500 K": 0.111, "600 K": 0.111}}, "dielectric_response": {"method": "Perturbation theory in r²SCAN+rVV10 by our DFT code, on one shifted k-point, with the ions' part from the harmonic modes at Γ. One soft mode can dominate that part in a cell.", "known_error": "These weren't checked against measurements, and defect levels in a quenched cell's gap can inflate them. In 99 chalcogenide cells the electronic constant was a median 6% above that of a method in VASP, and the static one 9%. In this cell, the program warned that the k-points may be too few for this response.", "electronic_dielectric_constant": 11.2, "static_dielectric_constant": 17.7, "mean_born_charges_e": {"Si": 1.76, "Te": -0.59}}, "run_times": ["r²SCAN+rVV10 relaxation, perturbation theory with a field and Allen–Feldman sums in our DFT code (100 atoms): 2,879 s on 16 vCPUs (AMD EPYC)."]}